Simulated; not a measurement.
{"material": "amorphous In₅₀Hf₂₄Zn₁₄Sn₁₂ oxide", "nominal_atomic_percent": {"Hf": 9.2, "In": 19.16, "O": 61.69, "Sn": 4.6, "Zn": 5.36}, "how_its_cells_were_made": "The learned potential PET-MAD-S 1.6 cooled 6 melts of about 100 atoms (starting temperature 3700 to 4500 K) at 82 to 290 K/ps, with its pressure corrected to DFT's, to 45% of their starting temperature, and then to 300 K in a few ps. VASP, in r²SCAN+rVV10 without spin, then relaxed each glass's atoms and volume at 0 K. Springs kept the hot anions from pairing. So fast a quench leaves more disorder than a real glass has, and the composition may really crystallise or unmix.", "cell": "Number 2 of 6. One cell's values scatter about the glass's.", "atoms_in_the_cell": {"Hf": 9, "In": 18, "O": 59, "Sn": 4, "Zn": 6}, "structure": {"method": "A learned potential's quench, last relaxed in r²SCAN+rVV10 by our DFT code.", "cubic_cell_side_angstrom": 10.721, "positions_angstrom": {"Hf": [[7.74, 1.96, 7.35], [8.46, 5.6, 3.07], [5.13, 6.06, 5.14], [6.39, 0.39, 2.18], [6.44, 2.79, 4.68], [10.39, 9.73, 6.34], [5.68, 1.82, 10.04], [7.32, 6.7, 10.47], [6.27, 4.68, 8.26]], "In": [[5.8, 7.92, 2.53], [2.11, 7.17, 7.58], [0.79, 3.66, 1.75], [0.23, 9.63, 9.92], [4.04, 3.43, 2.63], [3.98, 4.83, 10.69], [2.7, 6.83, 2.39], [3.88, 9.52, 10.51], [9.67, 1.91, 4.11], [7.85, 9.59, 8.69], [8.13, 7.16, 6.07], [2.9, 3.98, 7.7], [0.51, 1.95, 7.4], [5.09, 8.13, 7.67], [4.42, 0.74, 7.14], [0.08, 7.68, 4.16], [2.3, 1.62, 10.26], [3.58, 9.46, 4.35]], "O": [[9.24, 8.31, 7.54], [8.63, 0.18, 6.68], [3.05, 2.17, 6.49], [0.86, 7.8, 9.24], [6.15, 1.0, 5.87], [1.7, 8.73, 3.13], [9.26, 0.07, 9.62], [3.44, 8.5, 8.81], [2.13, 3.56, 3.61], [3.96, 0.82, 9.2], [6.42, 6.13, 6.81], [10.32, 2.75, 0.17], [8.33, 2.65, 5.48], [7.43, 1.56, 0.86], [1.53, 5.13, 6.63], [5.6, 5.82, 9.8], [8.9, 8.84, 4.9], [4.64, 3.44, 8.89], [9.57, 5.95, 5.03], [5.3, 1.86, 3.24], [3.95, 6.58, 6.69], [6.32, 3.35, 6.74], [5.72, 9.74, 3.8], [6.74, 8.84, 6.59], [1.92, 10.48, 0.36], [8.91, 7.95, 10.31], [9.6, 7.18, 2.54], [4.03, 8.25, 1.41], [7.36, 3.86, 3.21], [7.02, 6.51, 1.7], [6.95, 6.57, 4.27], [1.56, 6.23, 4.05], [4.89, 4.21, 4.62], [2.73, 0.49, 3.53], [7.15, 9.33, 1.62], [10.61, 5.26, 9.08], [8.04, 5.58, 8.84], [10.25, 10.02, 1.34], [7.84, 0.78, 3.68], [0.11, 10.72, 4.6], [0.46, 2.68, 5.47], [2.8, 5.58, 9.11], [10.09, 4.16, 3.29], [1.38, 5.65, 1.25], [4.24, 7.45, 3.99], [0.94, 8.22, 6.08], [0.67, 10.65, 7.81], [1.58, 2.84, 8.85], [8.44, 4.86, 0.64], [5.36, 3.28, 0.74], [6.37, 8.33, 9.39], [5.03, 0.37, 0.68], [3.95, 9.63, 6.35], [6.52, 0.66, 8.52], [2.7, 3.1, 0.89], [0.16, 1.65, 2.42], [9.45, 2.77, 8.02], [7.28, 3.1, 9.23], [4.18, 5.42, 1.97]], "Sn": [[9.27, 3.96, 9.68], [1.02, 10.57, 2.61], [7.28, 10.15, 5.16], [0.7, 4.66, 4.86]], "Zn": [[9.36, 1.08, 0.61], [2.28, 1.96, 4.72], [8.92, 8.62, 1.49], [1.21, 6.06, 10.19], [9.79, 6.94, 8.77], [7.17, 3.54, 1.31]]}}, "density": {"method": "The volume that VASP's r²SCAN+rVV10 gave after the learned potential's quench.", "known_error": "It was 4% from the measured density (root mean square) in 45 oxide glasses and dense films.", "g_per_cm3": 7.39}, "thermal_conductivity": {"method": "Calculated by the harmonic theory of Allen and Feldman, in r²SCAN+rVV10 without spin, by our plane-wave PAW DFT code. That relaxed the cell's atoms again at its volume, to 0.003 eV/Å, and found its force constants by perturbation theory, at 500 eV and Γ. They were interpolated to 4×4×4 wavevectors, with the long-ranged forces of the Born charges. A mode's diffusivity sums its couplings to the others by the heat flux, and we gave that sum's delta function a Gaussian's standard deviation of 1.1 meV, which is four spacings of the lower half of the modes. The modes have Bose–Einstein statistics, and the structure is frozen at every temperature. Anharmonicity, the long free paths of sound waves, any electrons' heat and a film's interfaces are left out.", "known_error": "It usually reads low, and it failed its check on films. For about 55 bulk oxide glasses at room temperature, it gave a median 0.8 of the measured value, and 0.65 to 1.1 for eight in ten. About a quarter of those were measured as diffusivities, which we multiplied by our own heat capacities. For 19 oxide and nitride films the median was 0.8 too, but that range was 0.5 to 1.6, and it predicted the changes between one laboratory's films no better than assuming none. In–Zn and In–Ga–Zn oxides read 0.45 to 0.75, and no oxide of Hf or Zr could be checked. Other temperatures are nearly unchecked, and the cold values can be much lower still, as Si₃N₄'s was at 100 K.", "at_300_k_w_per_m_k": 0.781, "along_x_y_and_z_at_300_k_w_per_m_k": [0.733, 0.8, 0.809], "by_temperature_w_per_m_k": {"100 K": 0.432, "150 K": 0.566, "200 K": 0.663, "250 K": 0.732, "300 K": 0.781, "400 K": 0.84, "500 K": 0.872, "600 K": 0.891}}, "dielectric_response": {"method": "Perturbation theory in r²SCAN+rVV10 by our DFT code, on a shifted 2×2×2 mesh, with the ions' part from the harmonic modes at Γ. One soft mode can dominate that part in a cell.", "known_error": "These weren't themselves checked against measurements. In 356 oxide cells both constants were a median 2% above those of a method in VASP, whose static constant erred by about 25% against measured oxides. That one was 1.6 to 1.8 times too high for five of nine films with much La or Zr, and only 0.4 to 0.6 of the four highest measured constants, those of Nb₂O₅, SrTa₂O₆, LaLuO₃ and a bismuth borate.", "electronic_dielectric_constant": 4.37, "static_dielectric_constant": 19.4, "mean_born_charges_e": {"Hf": 4.82, "In": 3.34, "O": -2.25, "Sn": 4.11, "Zn": 2.12}}, "notes_on_the_results": {"remarks": ["2 of the 6 melts showed Bragg peaks at first, and ended amorphous only when cooled again, faster."]}, "run_times": ["r²SCAN+rVV10 relaxation, perturbation theory with a field and Allen–Feldman sums in our DFT code (96 atoms): 657 s on 16 vCPUs (AMD EPYC)."]}